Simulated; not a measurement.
{"molecule": "ZrF3(NMe2)", "what": "The cross section and rate for the ionisation of (dimethylamido)trifluorozirconium by electrons, with its polarisability, in the gas", "formula": "C2H6F3NZr", "ligands": {"NMe2": "dimethylamido"}, "about": "Each species is calculated as one molecule in vacuum, in its lowest form found. Molecules are chosen to fill series, and some have never been made.", "series": ["The ions of MF3(NMe2), in the gas", "The ions of Zr(NMe2)X3, in the gas", "The ions of ZrF3X, in the gas", "The ions of ZrFₙ(NMe2), in the gas", "The ions of ZrF₄₋ₙ(NMe2)ₙ, in the gas"], "method": {"structure": "The lowest form found of the neutral, a singlet, from starts that the learned potential OrbMol-v2 proposed. It was relaxed in ωB97X-D3(BJ), in PySCF.", "cross_section": "The binary-encounter-Bethe (BEB) model of Kim and Rudd (Phys. Rev. A 50, 3954), a formula with no fitted constant, on the binding and kinetic energies of Hartree–Fock orbitals from PySCF 2.15.1. Those are in def2-TZVP. The level with the largest share (100%) of the orbital that ωB97X-D3(BJ)'s ion lacks is moved to ωB97M-V's vertical ionisation energy, as is any that lies above that, and the others keep Hartree–Fock's energies, which are often too deep. The rates depend strongly on those levels, so they're rougher than the peak. It's the total over all the ions that a collision gives, but leaves out excitation followed by autoionisation. Orbitals of like energies are listed together. Atoms beyond Ne have that basis uncontracted, and SBKJC core potentials, after Huo and Kim (Chem. Phys. Lett. 319, 576). Ionisation from those cores is left out.", "on_G₀W₀'s_levels": "The same sum, on ωB97X-D3(BJ)'s orbitals in that basis, with their binding energies from PySCF's G₀W₀ (density-fitted, by analytic continuation), and with no level moved. Each estimates a band of the photoelectron spectrum, without spin–orbit coupling, though beyond about 20 eV a real band often breaks up into satellites. Levels that DFT puts deeper than 40 eV only keep DFT's energies, and are marked so. A level's make-up is Löwdin's, in the free atoms' orbitals.", "dipole_and_polarisability": "ωB97M-V without its VV10 term, in PySCF, with all electrons in x2c-TZVPPall and diffuse functions. The polarisability is the electronic part alone, from the dipole in small static fields."}, "checks_against_measurements": ["On 1 measured peak cross section of a transition metal's compound, BEB on Hartree–Fock's levels is off by 0.30 Å² (2.0%), but that is too few to judge. BEB on G₀W₀'s levels is off by 9.7%.", "The rates, and the cross sections away from the peak, aren't checked.", "On 23 measured first photoelectron bands of transition metals' compounds (mostly closed shells), G₀W₀ is off by a mean of 0.25 eV (2.6%) and at most 0.7 eV, which passes the limit of 5% that was set beforehand. Their deeper levels aren't checked.", "On 16 measured polarisabilities (of hydrides, halides, three metallocenes and OsO4), ωB97M-V is off by a mean of 0.31 Å³ (3.6%), which passes the limit of 6% that was set beforehand, as do its trends. It had no case like this one, so this counts as unchecked."], "vertical_ionisation_energy_eV": {"ωB97M-V": 9.12, "PBE0-D3(BJ)": 9.0, "r²SCAN-D4": 8.87, "B2GP-PLYP-D3(BJ)": 9.17, "CCSD(T)": 9.26}, "Hartree–Fock_orbitals_[binding_eV,kinetic_eV,electrons]": [[10.3, 40.7, 2, "moved to the ionisation energy"], [13.1, 43.1, 2], [14.6, 33.7, 2], [15.3, 27.6, 2], [16.7, 80.9, 4], [16.9, 75.3, 4], [17.0, 58.9, 4], [17.7, 46.1, 4], [17.7, 70.3, 4], [18.0, 76.1, 4], [23.0, 40.3, 2], [26.5, 36.9, 2], [32.6, 47.7, 2], [39.6, 87.3, 4], [41.1, 92.0, 2], [43.8, 54.6, 2], [45.0, 61.3, 4], [70.4, 27.7, 2], [306.8, 436.0, 4], [423.4, 601.9, 2], [714.7, 1013.4, 6]], "BEB_cross_section_Å²": {"10 eV": 0.125, "12 eV": 0.416, "15 eV": 0.922, "20 eV": 2.88, "30 eV": 7.02, "50 eV": 11.2, "70 eV": 12.7, "100 eV": 13.1, "200 eV": 11.4, "500 eV": 7.2, "1000 eV": 4.5}, "its_peak": {"eV": 96, "Å²": 13.1}, "BEB_rate_coefficient_for_Maxwellian_electrons_m³_per_s": {"kT = 2 eV": {"value": 2.1e-16, "with_the_methods'_highest_and_lowest_ionisation_energies": [1.9e-16, 2.4e-16]}, "kT = 3 eV": {"value": 1.6e-15, "with_the_methods'_highest_and_lowest_ionisation_energies": [1.5e-15, 1.8e-15]}, "kT = 5 eV": {"value": 1.1e-14, "with_the_methods'_highest_and_lowest_ionisation_energies": [1.1e-14, 1.2e-14]}, "kT = 10 eV": {"value": 6.9e-14, "with_the_methods'_highest_and_lowest_ionisation_energies": [6.8e-14, 7e-14]}}, "on_G₀W₀'s_levels": {"G₀W₀_levels_[binding_eV,kinetic_eV,electrons,make-up]": [[9.4, 42.9, 2, "64% N 2p"], [12.0, 46.6, 2, "41% N 2p"], [13.8, 38.6, 2, "49% C 2p, 30% H 1s"], [14.4, 81.7, 4, "92% F 2p"], [14.5, 71.4, 2, "75% F 2p"], [14.6, 43.5, 2, "43% C 2p, 27% H 1s"], [14.8, 78.6, 4, "88% F 2p"], [15.1, 77.9, 4, "84% F 2p"], [15.6, 77.3, 4, "82% F 2p"], [16.0, 39.4, 2, "41% C 2p, 25% N 2p"], [16.3, 29.3, 4, "48% C 2p, 23% H 1s"], [20.6, 41.4, 2, "32% H 1s, 23% C 2s"], [23.6, 38.1, 2, "47% C 2s, 31% H 1s"], [27.9, 48.3, 2, "41% N 2s, 26% C 2s"], [34.4, 101.7, 4, "77% F 2s"], [35.4, 104.9, 2, "85% F 2s"], [38.6, 42.8, 2, "89% Zr 4p"], [39.5, 48.0, 4, "80% Zr 4p"], [61.8, 27.8, 2, "97% Zr 4s", "DFT's"], [280.7, 435.5, 4, "99% C 1s", "DFT's"], [392.3, 601.4, 2, "100% N 1s", "DFT's"], [673.1, 1012.9, 6, "100% F 1s", "DFT's"]], "BEB_cross_section_Å²": {"10 eV": 0.074, "12 eV": 0.336, "15 eV": 1.04, "20 eV": 4.02, "30 eV": 8.83, "50 eV": 13.5, "70 eV": 15.0, "100 eV": 15.4, "200 eV": 13.1, "500 eV": 8.2, "1000 eV": 5.1}, "its_peak": {"eV": 92, "Å²": 15.4}, "BEB_rate_coefficient_for_Maxwellian_electrons_m³_per_s": {"kT = 2 eV": 2.2e-16, "kT = 3 eV": 1.9e-15, "kT = 5 eV": 1.4e-14, "kT = 10 eV": 8.7e-14}, "agreement": "Its first level, at 9.40 eV, is 3% above ωB97M-V's vertical ionisation energy. Its peak is 17% above that on Hartree–Fock's levels, and its rate at kT = 3 eV is 19% above theirs."}, "in_ωB97M-V": {"dipole_moment_D": 2.94, "mean_polarisability_Å³": 10.7}, "atoms_in_ωB97X-D3(BJ)_Å": "Zr 0.000 0.000 0.000; F 1.199 0.183 1.490; F -0.006 1.547 -1.128; F 0.484 -1.609 -0.934; C -3.061 0.524 0.579; N -1.841 -0.245 0.728; C -1.963 -1.417 1.583; H -3.421 0.900 1.555; H -3.868 -0.085 0.132; H -2.887 1.391 -0.076; H -0.996 -1.951 1.652; H -2.701 -2.138 1.186; H -2.256 -1.143 2.613", "run_times": ["ωB97X-D3(BJ) relaxations of a neutral species, with its vibrations, and its single points in four functionals and with spin–orbit coupling, and its ions at that structure, its Hartree–Fock orbitals and its dipole in small fields, in PySCF (13 atoms): 821 s on 8 vCPUs (AMD EPYC).", "ωB97X-D3(BJ) single points of a neutral and its cation, with the neutral's Hartree–Fock orbitals and G0W0 levels, in PySCF (13 atoms): 82 s on 8 vCPUs (Intel Xeon)."]}